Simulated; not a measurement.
{"formula": "Cs2LiCaBr5", "space_group": "Cmc2_1", "property": "band gap", "method": {"name": "HSE06, without phonons or spin–orbit coupling, but for the values that name the coupling", "program": "dft"}, "notes": ["The change that spin–orbit coupling makes to the gap is from HSE06 made self-consistent with it."], "structure": {"cell": {"a": 4.429, "b": 20.449, "c": 14.172}, "sites": [["Cs", "4a", 0, 0.1076, 0], ["Cs", "4a", 0, 0.1284, 0.3779], ["Li", "4a", 0, 0.4361, 0.2361], ["Ca", "4a", 0, 0.2079, 0.669], ["Br", "4a", 0, 0.0665, 0.6439], ["Br", "4a", 0, 0.2837, 0.0349], ["Br", "4a", 0, 0.3119, 0.3047], ["Br", "4a", 0, 0.3447, 0.6859], ["Br", "4a", 0, 0.4972, 0.383]], "relaxed_in": "r²SCAN+rVV10", "starting_structure": "a calculated one from the Alexandria database"}, "values": {"band_gap_eV": 5.54, "gap_type": "direct", "valence_top_at": "Γ", "conduction_bottom_at": "Γ", "least_direct_gap_eV": 5.54, "band_gap_with_spin_orbit_eV": 5.42, "least_direct_gap_with_spin_orbit_eV": 5.42}, "ground_state": {"method": "r²SCAN+rVV10", "program": "dft", "energy_above_hull_meV_per_atom": 24, "band_gap_eV": 4.88, "magnetic_order": "none"}, "notes_on_the_results": {"on_the_method": {"known_error": "In our tests on ten ionic halides to which it gave 4 to 6 eV, HSE06 was 1.1 to 2.6 eV narrower than the measured band gap."}}, "run_times": {"this_property": ["HSE06 single point with band energies (18 atoms, 10 k-points, bands at 4 k-points): 29 s on 16 vCPUs (Intel Xeon).", "r²SCAN+SOC single point with band energies (18 atoms, 10 k-points, with a search for the band edges over many further k-points): 31 s on 16 vCPUs (Intel Xeon).", "HSE06+SOC single point with band energies (18 atoms, 10 k-points, bands at 1 k-point): 1.7 min on 32 vCPUs (Intel Xeon).", "r²SCAN single point (18 atoms, 20 k-points): 30 s on 4 vCPUs (Intel Xeon).", "r²SCAN single point (18 atoms, 81 k-points): 15 s on 16 vCPUs (Intel Xeon).", "r²SCAN single point with band energies (18 atoms, 20 k-points, bands at 27 k-points): 17 s on 16 vCPUs (Intel Xeon).", "r²SCAN single point with band energies (18 atoms, 20 k-points, bands at 10 k-points): 28 s on 4 vCPUs (Intel Xeon).", "Together these used 84 vCPU-minutes."]}}